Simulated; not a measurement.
{"series": "Ions by the loss of H from hydrazines, in the gas", "what_changes": "the alkyl groups", "about": "These values are gathered from the members' own records, and the series may have further members that aren't given here. A pair of members is compared in the methods that have both. The methods disagree on it if two put it in opposite orders, each by more than any stated margin, and it's otherwise too close to tell if one is within that margin. Signs are counted likewise. A percentage is null where the mean size is within the margin. Agreement between methods doesn't show that they're right.", "quantities": [{"quantity": "the threshold at 0 K of dissociative attachment, with the electron on what is lost, in eV", "methods_and_checks": ["A threshold is the least energy that an electron has to bring for the parts at rest, with no barrier or resonance calculated, and a negative one means that the step gives out energy. Single points in PySCF, in a triple-zeta basis with diffuse functions (quadruple zeta for CCSD(T)), on ωB97X-D3(BJ) structures, with a shared spin–orbit shift and, unless the value is vertical, zero-point energy. A member may never have been made. Each ion has the lowest form that any start reached. Other isomers weren't searched for, and may lie lower. Thresholds of attachment aren't checked against measurements."], "members": [{"member": "e⁻ + N2H4 → N2H3 + H⁻", "ωB97M-V": 2.66, "PBE0-D3(BJ)": 2.69, "r²SCAN-D4": 2.53, "B2GP-PLYP-D3(BJ)": 2.85, "CCSD(T)": 2.74}, {"member": "e⁻ + MeNHNH2 → CH3NHNH + H⁻", "ωB97M-V": 2.62, "PBE0-D3(BJ)": 2.65, "r²SCAN-D4": 2.5, "B2GP-PLYP-D3(BJ)": 2.8, "CCSD(T)": 2.71}, {"member": "e⁻ + MeNHNH2 → CH3NNH2 + H⁻", "ωB97M-V": 2.52, "PBE0-D3(BJ)": 2.55, "r²SCAN-D4": 2.38, "B2GP-PLYP-D3(BJ)": 2.71, "CCSD(T)": 2.61}, {"member": "e⁻ + MeNHNH2 → NH2NHCH2 + H⁻", "ωB97M-V": 3.13, "PBE0-D3(BJ)": 3.16, "r²SCAN-D4": 3.03, "B2GP-PLYP-D3(BJ)": 3.32, "CCSD(T)": 3.22}, {"member": "e⁻ + Me2NNH2 → (CH3)2NNH + H⁻", "ωB97M-V": 2.6, "PBE0-D3(BJ)": 2.63, "r²SCAN-D4": 2.48, "B2GP-PLYP-D3(BJ)": 2.79, "CCSD(T)": 2.7}, {"member": "e⁻ + Me2NNH2 → CH3N(CH2)NH2 + H⁻", "ωB97M-V": 3.14, "PBE0-D3(BJ)": 3.18, "r²SCAN-D4": 3.05, "B2GP-PLYP-D3(BJ)": 3.34, "CCSD(T)": 3.24}, {"member": "e⁻ + tBuNHNH2 → (CH3)3CNNH2 + H⁻", "ωB97M-V": 2.6, "PBE0-D3(BJ)": 2.62, "r²SCAN-D4": 2.46, "B2GP-PLYP-D3(BJ)": 2.79, "CCSD(T)": 2.68}, {"member": "e⁻ + tBuNHNH2 → CH3C(CH2)(CH3)NHNH2 + H⁻", "ωB97M-V": 3.55, "PBE0-D3(BJ)": 3.56, "r²SCAN-D4": 3.39, "B2GP-PLYP-D3(BJ)": 3.72, "CCSD(T)": 3.59}], "agreement": {"margin": 0.05, "all methods": {"on_each_member's_sign": {"agree": 8, "disagree": 0}, "on_each_pair's_order": {"agree": 22, "disagree": 0, "too_close_to_tell": 6}}, "PBE0-D3(BJ) against ωB97M-V": {"on_each_member's_sign": {"agree": 8, "disagree": 0}, "on_each_pair's_order": {"agree": 23, "disagree": 0, "too_close_to_tell": 5}, "mean_difference": 0.0275, "mean_absolute_difference_as_percent_of_the_mean_size": 1.0, "mean_absolute_difference_in_changes_between_members_as_percent_of_their_mean_size": 2.3}, "r²SCAN-D4 against ωB97M-V": {"on_each_member's_sign": {"agree": 8, "disagree": 0}, "on_each_pair's_order": {"agree": 22, "disagree": 0, "too_close_to_tell": 6}, "mean_difference": -0.125, "mean_absolute_difference_as_percent_of_the_mean_size": 4.4, "mean_absolute_difference_in_changes_between_members_as_percent_of_their_mean_size": 6.6}, "B2GP-PLYP-D3(BJ) against ωB97M-V": {"on_each_member's_sign": {"agree": 8, "disagree": 0}, "on_each_pair's_order": {"agree": 23, "disagree": 0, "too_close_to_tell": 5}, "mean_difference": 0.187, "mean_absolute_difference_as_percent_of_the_mean_size": 6.6, "mean_absolute_difference_in_changes_between_members_as_percent_of_their_mean_size": 2.3}, "CCSD(T) against ωB97M-V": {"on_each_member's_sign": {"agree": 8, "disagree": 0}, "on_each_pair's_order": {"agree": 22, "disagree": 0, "too_close_to_tell": 6}, "mean_difference": 0.0838, "mean_absolute_difference_as_percent_of_the_mean_size": 2.9, "mean_absolute_difference_in_changes_between_members_as_percent_of_their_mean_size": 4.8}}}, {"quantity": "the threshold at 0 K of dissociative ionisation, in eV", "methods_and_checks": ["A threshold is the least energy that an electron has to bring for the parts at rest, with no barrier or resonance calculated, and a negative one means that the step gives out energy. Single points in PySCF, in a triple-zeta basis with diffuse functions (quadruple zeta for CCSD(T)), on ωB97X-D3(BJ) structures, with a shared spin–orbit shift and, unless the value is vertical, zero-point energy. A member may never have been made. Each ion has the lowest form that any start reached. Other isomers weren't searched for, and may lie lower. The check that follows covers only the members that are marked as within it. On 16 measured thresholds of dissociative ionisation (of halomethanes, three hydrides and three carbonyls), ωB97M-V is off by a mean of 0.25 eV (2.1%), which passes the limit of 3% that was set beforehand, as do its trends."], "members": [{"member": "e⁻ + MeNHNH2 → CH3NHNH⁺ + H + 2 e⁻", "note": "It's within the check.", "ωB97M-V": 10.38, "PBE0-D3(BJ)": 10.35, "r²SCAN-D4": 10.33, "B2GP-PLYP-D3(BJ)": 10.31, "CCSD(T)": 10.36}, {"member": "e⁻ + MeNHNH2 → CH3NNH2⁺ + H + 2 e⁻", "note": "It's within the check.", "ωB97M-V": 10.28, "PBE0-D3(BJ)": 10.23, "r²SCAN-D4": 10.19, "B2GP-PLYP-D3(BJ)": 10.24, "CCSD(T)": 10.32}, {"member": "e⁻ + MeNHNH2 → NH2NHCH2⁺ + H + 2 e⁻", "note": "It's within the check.", "ωB97M-V": 9.85, "PBE0-D3(BJ)": 9.75, "r²SCAN-D4": 9.71, "B2GP-PLYP-D3(BJ)": 9.76, "CCSD(T)": 9.87}, {"member": "e⁻ + Me2NNH2 → (CH3)2NNH⁺ + H + 2 e⁻", "note": "It's within the check.", "ωB97M-V": 9.89, "PBE0-D3(BJ)": 9.83, "r²SCAN-D4": 9.8, "B2GP-PLYP-D3(BJ)": 9.79, "CCSD(T)": 9.86}, {"member": "e⁻ + Me2NNH2 → CH3N(CH2)NH2⁺ + H + 2 e⁻", "note": "It's within the check.", "ωB97M-V": 9.51, "PBE0-D3(BJ)": 9.4, "r²SCAN-D4": 9.38, "B2GP-PLYP-D3(BJ)": 9.4, "CCSD(T)": 9.51}, {"member": "e⁻ + tBuNHNH2 → (CH3)3CNNH2⁺ + H + 2 e⁻", "note": "It's within the check.", "ωB97M-V": 9.91, "PBE0-D3(BJ)": 9.8, "r²SCAN-D4": 9.76, "B2GP-PLYP-D3(BJ)": 9.84, "CCSD(T)": 9.95}, {"member": "e⁻ + tBuNHNH2 → CH3C(CH2)(CH3)NHNH2⁺ (rearranged) + H + 2 e⁻", "note": "CH3C(CH2)(CH3)NHNH2⁺ has 1 stretched or broken C–C bond (2.52 Å) and 1 new C–C contact at a bonding distance (1.54 Å). So this value isn't comparable with an intact ion's.", "ωB97M-V": 8.95, "PBE0-D3(BJ)": 8.81, "r²SCAN-D4": 8.85, "B2GP-PLYP-D3(BJ)": 8.89, "CCSD(T)": 9.1}], "agreement": {"margin": 0.05, "all methods": {"on_each_member's_sign": {"agree": 7, "disagree": 0}, "on_each_pair's_order": {"agree": 17, "disagree": 0, "too_close_to_tell": 4}}, "PBE0-D3(BJ) against ωB97M-V": {"on_each_member's_sign": {"agree": 7, "disagree": 0}, "on_each_pair's_order": {"agree": 18, "disagree": 0, "too_close_to_tell": 3}, "mean_difference": -0.0857, "mean_absolute_difference_as_percent_of_the_mean_size": 0.9, "mean_absolute_difference_in_changes_between_members_as_percent_of_their_mean_size": 8.5}, "r²SCAN-D4 against ωB97M-V": {"on_each_member's_sign": {"agree": 7, "disagree": 0}, "on_each_pair's_order": {"agree": 18, "disagree": 0, "too_close_to_tell": 3}, "mean_difference": -0.107, "mean_absolute_difference_as_percent_of_the_mean_size": 1.1, "mean_absolute_difference_in_changes_between_members_as_percent_of_their_mean_size": 7.5}, "B2GP-PLYP-D3(BJ) against ωB97M-V": {"on_each_member's_sign": {"agree": 7, "disagree": 0}, "on_each_pair's_order": {"agree": 19, "disagree": 0, "too_close_to_tell": 2}, "mean_difference": -0.0771, "mean_absolute_difference_as_percent_of_the_mean_size": 0.8, "mean_absolute_difference_in_changes_between_members_as_percent_of_their_mean_size": 5.3}, "CCSD(T) against ωB97M-V": {"on_each_member's_sign": {"agree": 7, "disagree": 0}, "on_each_pair's_order": {"agree": 18, "disagree": 0, "too_close_to_tell": 3}, "mean_difference": 0.0286, "mean_absolute_difference_as_percent_of_the_mean_size": 0.4, "mean_absolute_difference_in_changes_between_members_as_percent_of_their_mean_size": 11.9}}}, {"quantity": "the threshold at 0 K of dissociative attachment, with the electron on what remains, in eV", "methods_and_checks": ["A threshold is the least energy that an electron has to bring for the parts at rest, with no barrier or resonance calculated, and a negative one means that the step gives out energy. Single points in PySCF, in a triple-zeta basis with diffuse functions (quadruple zeta for CCSD(T)), on ωB97X-D3(BJ) structures, with a shared spin–orbit shift and, unless the value is vertical, zero-point energy. A member may never have been made. Each ion has the lowest form that any start reached. Other isomers weren't searched for, and may lie lower. Thresholds of attachment aren't checked against measurements."], "members": [{"member": "e⁻ + MeNHNH2 → CH3NHNH⁻ + H", "ωB97M-V": 3.56, "PBE0-D3(BJ)": 3.55, "r²SCAN-D4": 3.46, "B2GP-PLYP-D3(BJ)": 3.49, "CCSD(T)": 3.49}, {"member": "e⁻ + MeNHNH2 → CH3NNH2⁻ + H", "ωB97M-V": 3.45, "PBE0-D3(BJ)": 3.39, "r²SCAN-D4": 3.27, "B2GP-PLYP-D3(BJ)": 3.38, "CCSD(T)": 3.4}, {"member": "e⁻ + MeNHNH2 → NH2NHCH2⁻ (as loosely held pieces) + H", "note": "NH2NHCH2⁻ has 1 stretched or broken N–N bond (2.79 Å). Without the long bond, its pieces are CH3N (Hirshfeld charge -0.31) and NH2 (Hirshfeld charge -0.69). So this value isn't comparable with an intact ion's.", "ωB97M-V": 2.53, "PBE0-D3(BJ)": 2.65, "r²SCAN-D4": 2.49, "B2GP-PLYP-D3(BJ)": 2.42, "CCSD(T)": 2.41}, {"member": "e⁻ + Me2NNH2 → (CH3)2NNH⁻ + H", "ωB97M-V": 3.42, "PBE0-D3(BJ)": 3.42, "r²SCAN-D4": 3.33, "B2GP-PLYP-D3(BJ)": 3.36, "CCSD(T)": 3.35}, {"member": "e⁻ + Me2NNH2 → CH3N(CH2)NH2⁻ (as loosely held pieces) + H", "note": "CH3N(CH2)NH2⁻ has 1 stretched or broken N–N bond (3.83 Å). Without the long bond, its pieces are C2H5N (Hirshfeld charge -0.26) and NH2 (Hirshfeld charge -0.75). So this value isn't comparable with an intact ion's.", "ωB97M-V": 2.78, "PBE0-D3(BJ)": 2.88, "r²SCAN-D4": 2.76, "B2GP-PLYP-D3(BJ)": 2.67, "CCSD(T)": 2.66}, {"member": "e⁻ + tBuNHNH2 → (CH3)3CNNH2⁻ + H", "ωB97M-V": 3.35, "PBE0-D3(BJ)": 3.34, "r²SCAN-D4": 3.23, "B2GP-PLYP-D3(BJ)": 3.29, "CCSD(T)": 3.28}, {"member": "e⁻ + tBuNHNH2 → CH3C(CH2)(CH3)NHNH2⁻ + H", "ωB97M-V": 3.7, "PBE0-D3(BJ)": 3.67, "r²SCAN-D4": 3.61, "B2GP-PLYP-D3(BJ)": 3.7, "CCSD(T)": 3.66}], "agreement": {"margin": 0.05, "all methods": {"on_each_member's_sign": {"agree": 7, "disagree": 0}, "on_each_pair's_order": {"agree": 19, "disagree": 0, "too_close_to_tell": 2}}, "PBE0-D3(BJ) against ωB97M-V": {"on_each_member's_sign": {"agree": 7, "disagree": 0}, "on_each_pair's_order": {"agree": 19, "disagree": 0, "too_close_to_tell": 2}, "mean_difference": 0.0157, "mean_absolute_difference_as_percent_of_the_mean_size": 1.4, "mean_absolute_difference_in_changes_between_members_as_percent_of_their_mean_size": 15.7}, "r²SCAN-D4 against ωB97M-V": {"on_each_member's_sign": {"agree": 7, "disagree": 0}, "on_each_pair's_order": {"agree": 19, "disagree": 0, "too_close_to_tell": 2}, "mean_difference": -0.0914, "mean_absolute_difference_as_percent_of_the_mean_size": 2.8, "mean_absolute_difference_in_changes_between_members_as_percent_of_their_mean_size": 12.6}, "B2GP-PLYP-D3(BJ) against ωB97M-V": {"on_each_member's_sign": {"agree": 7, "disagree": 0}, "on_each_pair's_order": {"agree": 20, "disagree": 0, "too_close_to_tell": 1}, "mean_difference": -0.0686, "mean_absolute_difference_as_percent_of_the_mean_size": 2.1, "mean_absolute_difference_in_changes_between_members_as_percent_of_their_mean_size": 8.5}, "CCSD(T) against ωB97M-V": {"on_each_member's_sign": {"agree": 7, "disagree": 0}, "on_each_pair's_order": {"agree": 20, "disagree": 0, "too_close_to_tell": 1}, "mean_difference": -0.0771, "mean_absolute_difference_as_percent_of_the_mean_size": 2.4, "mean_absolute_difference_in_changes_between_members_as_percent_of_their_mean_size": 7.4}}}]}